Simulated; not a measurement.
{"formula": "Hf3O3N2", "space_group": "Cm", "property": "point defect", "of": {"defect": "O vacancy", "site": ["O", "2a", 0.9054, 0, 0.8198]}, "method": {"name": "r²SCAN supercell at one k-point, searched from several starting structures in PBEsol, relaxed in VASP, given its energies by single points in our DFT code, corrected for its size, and set against HSE06's band edges", "program": "VASP 6.6.1 for the supercells' structures, with our DFT code for their energies, our DFT code for the band edges and the permittivity, and pydefect 0.10.1 for the correction", "known_error": "Seven anion vacancies' levels were 0.6 eV from measured ones on average; formation energies were 0.5 eV off for Schottky and Frenkel pairs, nearly all in halides, and a like calculation of neutral oxygen vacancies was 0.8 eV off. All those tests but the oxygen vacancies' had VASP's energies for the supercells, and not our DFT code's. The cells weren't relaxed again in our DFT code, which would usually change the energies only slightly. A capture's relaxation and emission peak are more sensitive to that."}, "notes": ["The remaining notes are on the crystal's structure and ground state.", "The gap in r²SCAN is typically 20 to 30% too narrow, by our tests."], "caution": "Some of these results are doubtful; see the notes after them.", "structure": {"cell": {"a": 10.568, "b": 3.988, "c": 10.609, "beta": 90.64}, "sites": [["Hf", "2a", 0, 0, 0], ["Hf", "2a", 0.0063, 0, 0.3844], ["Hf", "2a", 0.055, 0, 0.6908], ["Hf", "2a", 0.6798, 0, 0.1912], ["Hf", "2a", 0.7188, 0, 0.4992], ["Hf", "2a", 0.7263, 0, 0.8844], ["O", "2a", 0.1095, 0, 0.1823], ["O", "2a", 0.5532, 0, 0.0202], ["O", "2a", 0.6149, 0, 0.6883], ["O", "2a", 0.8179, 0, 0.3276], ["O", "2a", 0.9054, 0, 0.8198], ["O", "2a", 0.9073, 0, 0.5551], ["N", "2a", 0.1588, 0, 0.8652], ["N", "2a", 0.1623, 0, 0.5205], ["N", "2a", 0.5637, 0, 0.3606], ["N", "2a", 0.8168, 0, 0.0552]], "relaxed_in": "r²SCAN", "starting_structure": "a calculated one from the Alexandria database"}, "values": {"host_band_gap_eV": 4.55, "stable_charges": [2, 1, 0, -1, -2], "transition_levels": [{"charges": "+2/+1", "above_valence_band_eV": 2.03, "below_conduction_band_eV": 2.52}, {"charges": "+1/0", "above_valence_band_eV": 2.59, "below_conduction_band_eV": 1.96}, {"charges": "0/-1", "above_valence_band_eV": 3.88, "below_conduction_band_eV": 0.66}, {"charges": "-1/-2", "above_valence_band_eV": 4.19, "below_conduction_band_eV": 0.36}], "formation_energy_with_fermi_level_at_valence_band_top_eV": {"+2": -2.48, "+1": -0.45, "0": 2.14, "-1": 6.03, "-2": 10.21}, "formation_energy_with_fermi_level_in_mid_gap_eV": 1.82, "growth_for_these_energies": {"favours_the_defect": "most", "chemical_potentials_from_elements_at_0_K_eV": {"O": -4.68}, "in_equilibrium_with": ["the phases into which the crystal would decompose, in its place", "solid Hf₂ON₂ from the Materials Project", "solid HfN from OQMD"]}, "opposite_growth": {"chemical_potentials_from_elements_at_0_K_eV": {"O": -4.17}, "in_equilibrium_with": ["the phases into which the crystal would decompose, in its place", "N₂ gas at 1000 K and 1 bar", "solid HfO₂ from the Materials Project", "solid Hf₂ON₂ from the Materials Project"], "adds_to_formation_energy_eV": 0.51}, "unpaired_electrons": {"+2": 0, "+1": 1, "0": 0, "-1": 1, "-2": 0}, "capture_of_a_carrier": {"charge_before": 2, "captures": "electron", "zero_phonon_line_eV": 2.52, "relaxation_energy_eV": 0.99, "mean_phonon_energy_meV": 46, "huang_rhys_factor": 21.5, "classical_barrier_to_nonradiative_capture_eV": 0.59, "emission_peak_if_radiative_eV": 1.53, "emission_width_at_300_K_eV": 0.6}}, "ground_state": {"method": "r²SCAN", "program": "our DFT code", "energy_above_hull_meV_per_atom": 58, "magnetic_order": "none"}, "notes_on_the_results": {"notes": ["Charges from +2 to −2 were calculated, in a supercell of 80 atoms whose images lie 10.6 Å apart. There, at one mean-value k-point, away from Γ, VASP relaxed twelve defect structures with PBEsol, and then, with r²SCAN, the best at each charge that the defect held. A relaxation stops, often at its first step in the second functional, once it is predicted to gain under 4 meV more in the first or 8 meV in the second, and that gain is counted. One that runs out of steps may have up to 50 meV left. The size correction (after Kumagai and Oba) uses a static permittivity of 13 to 22 by axis. Of three sites it is on the one that is lowest at a charge of +2, by 0.82 and 0.97 eV in PBEsol. Its other charges were started only there, and on another site its levels may differ. Of the six sites that O has, only three were calculated.", "Aligned by the mean electrostatic potential, HSE06's valence-band top lies 0.50 eV below r²SCAN's, and its conduction-band bottom 0.33 eV above r²SCAN's, whose gap is 3.72 eV with the supercell's settings. These values leave out spin–orbit coupling, which narrows the ground state's gap by 0.02 eV. Unless it is said below, a deep level stays put while those edges move, so its depth changes by that edge's shift.", "The formation energies and levels are from single points in our DFT code with r²SCAN, at the same k-point, on the structures that VASP relaxed: the perfect cell's and the defect's at charges of +2, +1, 0, −1 and −2. The elements' energies are our DFT code's too, as the chemical potentials are. The structures, the spins, the orbitals that decide which states count and the relaxation that follows a capture are VASP's. So are r²SCAN's own gap and band edges above.", "At a charge of +2, its 3 nearest Hf (at first 2.02 to 2.15 Å away) move about 0.25 Å outwards. At a charge of +1, with one unpaired electron and 67% of the atoms' spin on three Hf, its 3 nearest Hf (at first 2.02 to 2.15 Å away) move about 0.15 Å outwards. At a charge of 0, its 3 nearest Hf (at first 2.02 to 2.15 Å away) move by under 0.05 Å on average. At a charge of −1, with one unpaired electron and 68% of the atoms' spin on three Hf, its 3 nearest Hf (at first 2.02 to 2.15 Å away) move about 0.1 Å inwards. At a charge of −2, its 3 nearest Hf (at first 2.02 to 2.15 Å away) move about 0.15 Å inwards.", "These energies put the crystal 39 meV per atom above its competing phases of other formulas, so it is taken as level with them, which narrows the chemical potentials' range or fixes them.", "At a charge of +2 the defect can capture an electron from the conduction-band bottom, which frees 2.52 eV. The atoms then move, by 3.7 amu^½ Å in mass-weighted distance, and give 0.99 eV to phonons, so the emission peaks at 1.53 eV. Of that relaxation, 0.27 eV is the correction for the cell's size, mostly for the ions' polarisation beyond it. The motion and its forces are only those within the cell. By the forces that set off that motion, the phonons' mean energy is 46 meV, and so the Huang–Rhys factor is 22. That makes the band 0.50 eV wide at half its height in the cold, and 0.60 eV at 300 K. The two states' parabolas cross 0.59 eV up, which is the classical barrier to capture without light. Any error in HSE06's gap passes into these energies. Stiff modes rule the phonons' mean energy, so the Huang–Rhys factor is a lower bound. In our tests in GaN, this method's emission peaks were 0.15 to 0.9 eV too low.", "N₂ and O₂ are taken as no richer than at 1000 K and 1 bar, and all else is at 0 K. With the Fermi level less than 1.24 eV above the valence-band top its energy is below zero, so it would form until it had pushed the Fermi level back.", "HSE06 often makes so wide a gap too narrow, by a few tenths of an eV or, in the widest, by over 2 eV, so levels may lie further from one edge or both than is given, and one just inside the true gap may be missed. The edges' error also passes into the formation energies of charged states, and of those with a shallow or localised carrier.", "The remaining notes are on the crystal's structure and ground state.", "The crystal lies 58 meV per atom above another structure of this formula, one from our own calculations in space group Cmc2_1."]}, "run_times": {"this_property": ["Our DFT code, r²SCAN single point (16 atoms, 48 k-points): 26 s on 4 vCPUs (Intel Xeon).", "Our DFT code, HSE06 single point with band energies (16 atoms, 24 k-points, bands at 5 k-points): 3.0 min on 16 vCPUs (Intel Xeon).", "Our DFT code, r²SCAN single point with band energies (16 atoms, 96 k-points, bands at 4 k-points): 47 s on 4 vCPUs (Intel Xeon).", "Our DFT code, r²SCAN DFPT Γ-point phonons, permittivity and Born charges with their ground state (16 atoms, 48 k-points, further k-points of its own for the field's response): 94 s on 16 vCPUs (Intel Xeon).", "pydefect, finite-size charge corrections, 16 runs: 2 to 5 s each on 4 vCPUs (Intel Xeon), summing to 42 s.", "Our DFT code, r²SCAN single point, 6 runs (1 k-point): from 22 s (80 atoms) to 4.7 min (79 atoms, spin-polarised, charged cell) on 4 vCPUs (Intel Xeon), summing to 11 min.", "Its runs, timed or not, include those on the perfect crystal, and any on an element, but not those behind its hull of competing phases."]}}